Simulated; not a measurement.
{"formula": "Ba2Pt4In3", "space_group": "Cmce", "property": "optical response and colour of a metal", "method": {"name": "r²SCAN", "program": "dft", "known_error": "In our tests on 21 metals, its reflectance near 633 nm missed the measured one by 4 percentage points in the median, but by 19 to 28 in copper, TiN and AuAl₂, and in an earlier test by 38 in VN."}, "notes": ["The spectrum is that of independent particles, without local fields or spin–orbit coupling. The free electrons' damping isn't calculated, but taken as 0.1 eV. The transitions between bands are smeared by 0.1 eV, and their lifetimes, which would smooth peaks and dips, are left out.", "A reflectance is a flat surface's at normal incidence, and the colour is that of its mirror reflection in daylight. They and ε are means over polarisations. The film is free-standing and has that mean ε, and the sunlight is AM1.5G. The sphere is far smaller than the wavelength, and a value for a range is a mean over photon energy.", "The lowest plasmon is taken as the first energy at which ε₁ rises through zero with an ε₂ under 2, or under 5 if that zero is sharp. The strongest peak of energy loss can lie far higher. Over 8 eV ε₁ often grazes zero, so the plasmon can be many eV wide, and another zero could have counted. Its energy hasn't been tested against measurement."], "values": {"unscreened_plasma_energy_of_free_electrons_eV": 3.28, "least_unscreened_plasma_energy_over_polarisations_eV": 3.15, "polarisation_of_plasmon_and_onset": "along c", "lowest_plasmon_eV": 11.86, "interband_onset_eV": null, "reflectance_percent": {"450 nm": 47, "550 nm": 50, "633 nm": 52, "650 nm": 53}, "permittivity_at_633_nm": {"ε1": -2.9, "ε2": 14}, "interband_ε2": {"0.5 eV": 77, "0.75 eV": 58, "1 eV": 43, "1.25 eV": 29, "1.5 eV": 19, "2 eV": 14, "3 eV": 11, "5 eV": 6.5}, "plasmonic_quality_−ε1/ε2_at_633_nm": 0.21, "colour_CIELAB": {"L*": 76, "a*": 2, "b*": 4, "C*": 4}, "sunlight_absorbed_by_an_opaque_piece_percent": 40, "daylight_through_a_10_nm_film_percent": 33, "width_of_hyperbolic_range_eV": 0.0, "absorption_of_a_small_sphere_in_water_um2_per_um3": {"400 to 700 nm": 20, "700 to 1350 nm": 5.8}, "mean_interband_ε2_from_800_to_2500_nm": 43}, "structure": {"cell": {"a": 6.246, "b": 17.099, "c": 7.714}, "sites": [["Ba", "8f", 0, 0.1012, 0.4125], ["Pt", "8e", 0.25, 0.4283, 0.25], ["Pt", "8f", 0, 0.1749, 0.0163], ["In", "4a", 0, 0, 0], ["In", "8e", 0.25, 0.2659, 0.25]], "relaxed_in": "r²SCAN", "starting_structure": "a calculated one from the Alexandria database"}, "ground_state": {"method": "r²SCAN", "program": "dft", "energy_above_hull_meV_per_atom": 64, "magnetic_order": "none"}, "notes_on_the_results": {"notes": ["The free electrons' plasma energy is 3.28 eV (3.2 along a, 3.2 along b and 3.5 along c). The plasmon is given for light polarised along c, where the crystal conducts best. That polarisation's ε₁ first rises through zero at 2.50 eV, but with an ε₂ of 9.8 that is too damped to count as a plasmon. The lowest zero that is sharp, or has little loss, is the plasmon at 11.86 eV.", "For light polarised along c, the ε₂ of the transitions between bands is already over 1 at 0.3 eV, the lowest energy that is looked at, so no onset is given. A clear window, in which it stays under 1 just above the plasmon, is looked for only where the plasmon lies under 5 eV.", "The absorption of a small sphere of it in water has no strong, clear peak between 0.5 and 5 eV, but rises to 70 μm² per μm³ by 5 eV. The sphere's plasmon needs ε₁ near −3.5 and a small ε₂.", "From 3.83 eV to 4.89 eV, ε₁ is negative for one polarisation and positive for another, and that is the widest of several such stretches. But to count as hyperbolic it has to be larger in size than ε₂ in both, and no such range is 0.05 eV wide. Within that stretch it comes nearest at 4.60 eV, where ε is 0.13 + 5.6i along a, 0.76 + 7.3i along b and −1.4 + 7.3i along c."]}, "run_times": {"this_property": ["r²SCAN single point with independent-particle optics (18 atoms, 160 k-points, 80-point k-mesh for the optics, 309 bands, k·p interpolation between the k-points): 1.8 min on 16 vCPUs (Intel Xeon)."]}}